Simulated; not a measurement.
{"formula": "BaZr2F11", "space_group": "Ibam", "property": "band gap", "method": {"name": "HSE06, without phonons or spin–orbit coupling", "program": "dft", "known_error": "In our tests HSE06 and r²SCAN disagreed on which magnets are half-metals, as on Co₂MnSi and Co₂FeSi, and we have no test of one spin's gap against measurement."}, "notes": ["HSE06 exaggerates a metal's splitting of the spins, and can make a half-metal of one that really has no such gap, or no moments.", "The calculation keeps the crystal's symmetry, so it could miss a gap that needs orbitals or charges to order, or atoms to pair.", "The remaining notes are on the crystal's structure and ground state.", "r²SCAN can give a metal moments that are too large, or that the real one lacks, and can choose the wrong order."], "caution": "The crystal's structure or ground state is in some doubt; see the notes after the results.", "structure": {"cell": {"a": 7.89, "b": 10.523, "c": 12.088}, "sites": [["Ba", "4a", 0, 0, 0.25], ["Zr", "8j", 0.1293, 0.3235, 0], ["F", "4d", 0.5, 0, 0], ["F", "8j", 0.132, 0.7188, 0], ["F", "16k", 0.1027, 0.1921, 0.1221], ["F", "16k", 0.2465, 0.0832, 0.381]], "relaxed_in": "r²SCAN", "starting_structure": "a calculated one from the Alexandria database"}, "values": {"band_gap_eV": 0.0, "gap_of_one_spin_eV": 8.53, "sizes_of_the_largest_moments_within_atomic_spheres_μB": {"F": 0.17}}, "ground_state": {"method": "r²SCAN", "program": "dft", "energy_above_hull_meV_per_atom": 106, "band_gap_eV": 0.0, "magnetic_order": "ferromagnetic", "kind_of_order_is_decided_in_this_method": false}, "notes_on_the_results": {"notes": ["The bands touch, cross or nearly do, so any gap is under 0.05 eV.", "The band edges aren't followed once the gap has closed, so how far the bands overlap or have crossed is unknown.", "It is a half-metal in HSE06: the majority spin has a gap of 8.53 eV, with the Fermi level about 0.5 eV above the gap's lower edge.", "In r²SCAN it is a half-metal too.", "The remaining notes are on the crystal's structure and ground state.", "The magnetic order is undecided, since a rougher run with opposed spins, which are slight within the atomic spheres, ended near or below parallel spins and wasn't followed up.", "The ground state's Fermi level lies about 0.1 eV below a gap of about 6.8 eV, with 2 holes between them for every 28 atoms. The crystal's carriers and moments are those of holes in its anions' p bands. A functional without exact exchange spreads such holes too far, and so can a hybrid on the same symmetric structure. A real crystal would probably trap them, on single anions or in bonds between two, and not be a magnetic metal."]}, "run_times": {"this_property": ["HSE06 single point with band energies (28 atoms, 45 k-points, bands at 11 k-points, spin-polarised): 78 s on 32 vCPUs (AMD EPYC)."]}}